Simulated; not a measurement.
{"formula": "RbNbO3", "space_group": "P4mm", "property": "point defect", "of": {"defect": "interstitial O"}, "method": {"name": "r²SCAN supercell at one k-point, searched from several starting structures in PBEsol, relaxed in VASP, given its energies by single points in our DFT code, corrected for its size, and set against HSE06's band edges", "program": "VASP 6.6.1 for the supercells' structures, with our DFT code for their energies, our DFT code for the band edges and the permittivity, and pydefect 0.10.1 for the correction", "known_error": "This sort of defect wasn't checked systematically, but donors' levels deeper than 0.1 eV were 0.4 eV from measured ones on average, and anion vacancies' 0.6 eV; formation energies were 0.5 eV off for Schottky and Frenkel pairs, nearly all in halides, and a like calculation of neutral oxygen vacancies was 0.8 eV off. All those tests but the oxygen vacancies' had VASP's energies for the supercells, and not our DFT code's. The cells weren't relaxed again in our DFT code, which would usually change the energies only slightly."}, "notes": ["Charges from 0 to −2 were calculated, in a supercell of 50 atoms whose images lie 10.2 Å apart. There, at one mean-value k-point, away from Γ, VASP relaxed nine defect structures with PBEsol, and then, with r²SCAN, the best at each charge that the defect held. A relaxation stops, often at its first step in the second functional, once it is predicted to gain under 4 meV more in the first or 8 meV in the second, and that gain is counted. One that runs out of steps may have up to 50 meV left. The size correction (after Kumagai and Oba) uses a static permittivity of 6 to 42 by axis.", "Only its likeliest places were calculated, so a lower one may have been missed. Only the nearest neighbours are listed, so longer bonds may be left out. In such a compound of Nb, HSE06's gap may be too wide as well as too narrow, and the levels' depths err with it. The edges' error also passes into the formation energies of charged states, and of those with a shallow or localised carrier.", "The remaining notes are on the crystal's structure and ground state.", "The measured crystal that matches it was made under high pressure, and may be only metastable at normal pressure.", "A real form can lie above another if it is made at high pressure or temperature. DFT can also misrank two forms, as r²SCAN puts rutile above anatase, and hcp Co above bcc.", "The gap in r²SCAN is typically 20 to 30% too narrow, by our tests."], "caution": "Some of these results are doubtful; see the notes after them.", "structure": {"cell": {"a": 3.837, "c": 5.506}, "sites": [["Rb", "1a", 0, 0, 0], ["Nb", "1b", 0.5, 0.5, 0.5083], ["O", "1b", 0.5, 0.5, 0.1854], ["O", "2c", 0.5, 0, 0.5974]], "relaxed_in": "r²SCAN", "starting_structure": "a measured one from the Crystallography Open Database"}, "values": {"host_band_gap_eV": 3.06, "stable_charges": [0, -2], "further_charges_may_be_stable": true, "transition_levels": [{"charges": "0/-2", "above_valence_band_eV": 1.87, "below_conduction_band_eV": 1.19}], "formation_energy_with_fermi_level_at_valence_band_top_eV": {"0": 2.14, "-2": 5.88}, "formation_energy_with_fermi_level_in_mid_gap_eV": 2.14, "growth_for_these_energies": {"favours_the_defect": "most", "chemical_potentials_from_elements_at_0_K_eV": {"O": -1.1}, "in_equilibrium_with": ["O₂ gas at 1000 K and 1 bar"]}, "opposite_growth": {"chemical_potentials_from_elements_at_0_K_eV": {"O": -4.18}, "in_equilibrium_with": ["solid Rb₃NbO₄ from Alexandria", "solid Rb₃Nb₅O₁₀ from our own calculations"], "adds_to_formation_energy_eV": 3.08}}, "ground_state": {"method": "r²SCAN", "program": "our DFT code", "energy_above_hull_meV_per_atom": 19, "magnetic_order": "none"}, "notes_on_the_results": {"notes": ["Aligned by the mean electrostatic potential, HSE06's valence-band top lies 0.70 eV below r²SCAN's, and its conduction-band bottom 0.30 eV above r²SCAN's, whose gap is 2.07 eV with the supercell's settings. Unless it is said below, a deep level stays put while those edges move, so its depth changes by that edge's shift.", "The formation energies and levels are from single points in our DFT code with r²SCAN, at the same k-point, on the structures that VASP relaxed: the perfect cell's and the defect's at charges of 0 and −2, and also as the trapped hole distorts it. The elements' energies are our DFT code's too, as the chemical potentials are. The structures, the spins, the orbitals that decide which states count and the relaxation that follows a capture are VASP's. So are r²SCAN's own gap and band edges above.", "The level (0/−2) takes more than one electron at once (negative U), and there the charge −1 lies 0.46 eV higher with its hole self-trapped (and its self-interaction taken out).", "At a charge of −2, it has 2 Nb at 2.00 Å, 3 O at 2.33 to 2.40 Å and 2 Rb at 2.58 to 2.67 Å. At a charge of 0, it has 1 O at 1.50 Å.", "From its element at 0 K, whatever else that would form, it costs 1.10 eV less.", "The following capture's numbers are only for information, and aren't settled, since one of its two states is never stable. At a charge of −1 the defect can capture an electron from the conduction-band bottom, which frees 1.65 eV. The atoms then move, by 3.3 amu^½ Å in mass-weighted distance, and give 1.43 eV to phonons, so the emission peaks at 0.21 eV. Of that relaxation, 0.45 eV is the correction for the cell's size, mostly for the ions' polarisation beyond it. The motion and its forces are only those within the cell. By the forces that set off that motion, the phonons' mean energy is 67 meV, and so the Huang–Rhys factor is 22. That makes the band 0.73 eV wide at half its height in the cold, and 0.79 eV at 300 K. The two states' parabolas cross 0.01 eV up, which is the classical barrier to capture without light. Any error in HSE06's gap passes into these energies. This capture is at the level (−1/−2), 1.42 eV above the valence-band top and 1.65 eV below the conduction-band bottom. That isn't among the levels above, since the state at a charge of −1 misses being stable by 0.46 eV where it comes nearest. In that state the hole traps itself. 55% of its orbital is on one O, with 22% on another O and 8% on one Nb nearby. The first O's bond to Nb, of 1.85 Å, lengthens by 0.14 Å, and its 4 bonds to Rb, of 2.70 to 3.33 Å, change by between −0.12 and +0.09 Å.", "No run was made at a positive charge, since the search stops where PBEsol shows no level of the defect's own for more holes, so such a state isn't ruled out. Not every starting structure settled in the search for a distortion that traps a hole at a charge of −2, so a lower state at a charge of −1 may have been missed.", "These further numbers aren't settled. At a charge of −1 the search for a trapped hole found one that is bound by 1.60 eV, but its level reached the gap's other edge, where this method can't follow it. The distortion that traps the hole costs 1.41 eV, so that its light would peak at 0.05 eV.", "With the Fermi level at the valence-band top, the formation energy is 4.47 eV at a charge of −1. By these runs that charge is never stable.", "O₂ is taken as no richer than at 1000 K and 1 bar, and all else is at 0 K. With the Fermi level less than 0.12 eV below the conduction-band bottom its energy is below zero, so it would form until it had pushed the Fermi level back.", "The remaining notes are on the crystal's structure and ground state.", "The crystal's relaxation moved far from the starting structure.", "Its volume ends 17% larger and its cell's c ends 28% longer than in the measured structure from which it began, which is beyond the usual error.", "The crystal lies 19 meV per atom above another structure of this formula, a measured one (COD 1530739) in space group P-1."]}, "run_times": {"this_property": ["Our DFT code, r²SCAN single point (5 atoms, 100 k-points): 6 s on 4 vCPUs (Intel Xeon).", "Our DFT code, HSE06 single point with band energies (5 atoms, 108 k-points, bands at 2 k-points): 11 s on 16 vCPUs (AMD EPYC).", "Our DFT code, r²SCAN single point with band energies (5 atoms, 216 k-points, bands at 4 k-points): 11 s on 4 vCPUs (Intel Xeon).", "Our DFT code, r²SCAN DFPT Γ-point phonons, permittivity and Born charges with their ground state (5 atoms, 100 k-points, further k-points of its own for the field's response): 63 s on 4 vCPUs (Intel Xeon).", "pydefect, finite-size charge corrections, 14 runs: 1 to 3 s each on 4 vCPUs, summing to 29 s.", "Our DFT code, r²SCAN single point, 4 runs (1 k-point): from 14 s (50 atoms) to 17 s (51 atoms, charged cell) on 4 vCPUs (Intel Xeon), summing to 61 s.", "Our DFT code, r²SCAN single point with band energies (5 atoms, 216 k-points, bands at 20 k-points): 18 s on 4 vCPUs (Intel Xeon).", "Its runs, timed or not, include those on the perfect crystal, and any on an element, but not those behind its hull of competing phases."]}}